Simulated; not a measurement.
{"formula": "TiNiPt2", "space_group": "P4/mmm", "property": "optical response and colour of a metal", "method": {"name": "r²SCAN", "program": "dft", "known_error": "In our tests on 21 metals, its reflectance near 633 nm missed the measured one by 4 percentage points in the median, but by 19 to 28 in copper, TiN and AuAl₂, and in an earlier test by 38 in VN."}, "notes": ["The spectrum is that of independent particles, without local fields or spin–orbit coupling. The free electrons' damping isn't calculated, but taken as 0.1 eV. The transitions between bands are smeared by 0.1 eV, and their lifetimes, which would smooth peaks and dips, are left out.", "A reflectance is a flat surface's at normal incidence, and the colour is that of its mirror reflection in daylight. They and ε are means over polarisations. The film is free-standing and has that mean ε, and the sunlight is AM1.5G. The sphere is far smaller than the wavelength, and a value for a range is a mean over photon energy.", "The lowest plasmon is taken as the first energy at which ε₁ rises through zero with an ε₂ under 2, or under 5 if that zero is sharp. The strongest peak of energy loss can lie far higher. Over 8 eV ε₁ often grazes zero, so the plasmon can be many eV wide, and another zero could have counted. Its energy hasn't been tested against measurement."], "structure": {"cell": {"a": 3.864, "c": 3.726}, "sites": [["Ti", "1a", 0, 0, 0], ["Ni", "1c", 0.5, 0.5, 0], ["Pt", "2e", 0, 0.5, 0.5]], "relaxed_in": "r²SCAN", "starting_structure": "a calculated one from the Alexandria database"}, "values": {"unscreened_plasma_energy_of_free_electrons_eV": 2.59, "least_unscreened_plasma_energy_over_polarisations_eV": 2.42, "polarisation_of_plasmon_and_onset": "none, as they are those of the mean ε", "lowest_plasmon_eV": 22.16, "interband_onset_eV": null, "reflectance_percent": {"450 nm": 68, "550 nm": 64, "633 nm": 63, "650 nm": 64}, "permittivity_at_633_nm": {"ε1": 12, "ε2": 45}, "interband_ε2": {"0.5 eV": 15, "0.75 eV": 19, "1 eV": 39, "1.25 eV": 38, "1.5 eV": 36, "2 eV": 42, "3 eV": 29, "5 eV": 7.5}, "colour_CIELAB": {"L*": 84, "a*": -1, "b*": -4, "C*": 4}, "sunlight_absorbed_by_an_opaque_piece_percent": 38, "daylight_through_a_10_nm_film_percent": 8, "width_of_hyperbolic_range_eV": 0.0, "absorption_of_a_small_sphere_in_water_um2_per_um3": {"400 to 700 nm": 6.2, "700 to 1350 nm": 2.1}, "mean_interband_ε2_from_800_to_2500_nm": 30}, "ground_state": {"method": "r²SCAN", "program": "dft", "energy_above_hull_meV_per_atom": 0, "magnetic_order": "none"}, "notes_on_the_results": {"notes": ["The free electrons' plasma energy is 2.59 eV (2.7 across c and 2.4 along c). The mean ε₁ first rises through zero at 0.33 eV, but with an ε₂ of 34 that is too damped to count as a plasmon. The lowest zero that is sharp, or has little loss, is the plasmon at 22.16 eV.", "Up to 8 eV, the mean ε₂ of the transitions between bands has local peaks of 42 at 1.1 eV and 49 at 2.4 eV. It is already over 1 at 0.3 eV, the lowest energy that is looked at, so no onset is given. A clear window, in which it stays under 1 just above the plasmon, is looked for only where the plasmon lies under 5 eV.", "The absorption of a small sphere of it in water has no strong, clear peak between 0.5 and 5 eV, but rises to 72 μm² per μm³ by 5 eV. The sphere's plasmon needs ε₁ near −3.5 and a small ε₂.", "From 2.33 eV to 2.46 eV, ε₁ is negative for one polarisation and positive for another. But to count as hyperbolic it has to be larger in size than ε₂ in both, and no such range is 0.05 eV wide. Within that stretch it comes nearest at 2.42 eV, where ε is 3.9 + 52i across c and −2.7 + 43i along c."]}, "run_times": {"this_property": ["r²SCAN single point with independent-particle optics (4 atoms, 1,024 k-points, 38 empty bands): 6.0 min on 4 vCPUs (AMD EPYC)."]}}